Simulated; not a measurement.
{"formula": "Y8SnGe3Te4", "space_group": "R-3m", "property": "plasma frequency and Fermi velocity", "method": {"name": "r²SCAN+rVV10", "program": "The DFT code and BoltzTraP2 26.3.1", "known_error": "In our tests on 28 metals, its plasma frequencies missed the measured ones by 13% in the median and were mostly too high, most of all in the magnets Fe and FeSn, at 1.7 and 2.6 times the measured."}, "notes": ["BoltzTraP2 interpolated the bands from 8672 irreducible k-points. The sums over the Fermi surface are at 300 K, without spin–orbit coupling. The plasma frequency is Drude's, unscreened. All electrons are taken to have one mean free path λ, which isn't calculated. Correlations that make electrons heavier are left out."], "caution": "Some of these results are doubtful; see the notes after them.", "values": {"plasma_frequency_eV": 1.32, "rms_fermi_velocity_1e5_m_per_s": 4.02, "resistivity_times_mean_free_path_1e-16_ohm_m2": 121, "lowest_plasma_frequency_eV": 1.3, "highest_plasma_frequency_eV": 1.35, "resistivity_times_mean_free_path_along_best_axis_1e-16_ohm_m2": 117, "resistivity_times_mean_free_path_along_worst_axis_1e-16_ohm_m2": 124}, "structure": {"cell": {"a": 8.539, "c": 21.316}, "sites": [["Y", "6c", 0, 0, 0.2606], ["Y", "18h", 0.1624, 0.8376, 0.5919], ["Sn", "3a", 0, 0, 0], ["Ge", "9e", 0.5, 0, 0], ["Te", "3b", 0, 0, 0.5], ["Te", "9d", 0.5, 0, 0.5]], "relaxed_in": "r²SCAN+rVV10", "starting_structure": "a calculated one from the Alexandria database"}, "ground_state": {"method": "r²SCAN+rVV10", "program": "dft", "energy_above_hull_meV_per_atom": 12, "magnetic_order": "none"}, "notes_on_the_results": {"notes": ["The plasma frequency is 1.30 eV in the ab plane and 1.35 along c, with a root mean square of 1.32. On their own k-mesh, these sums have 0.12 states per eV and atom at the Fermi level.", "The resistivity times λ is 124 × 10⁻¹⁶ Ω m² in the ab plane and 117 along c, with a harmonic mean of 121.", "In this method it has few carriers, whose number rests on a slight overlap of the bands, so these figures are only rough.", "The remaining notes are on the crystal's structure and ground state.", "The ground state's bands, in r²SCAN+rVV10, touch or overlap only slightly, and that functional can close a real gap."]}, "run_times": {"this_property": ["r²SCAN+rVV10 single point with band energies, 20 runs (16 atoms, 5×5×5 k-mesh): from 11 s (bands at 32 k-points) to 2.4 min (bands at 1,445 k-points) on 16 vCPUs, summing to 23 min.", "BoltzTraP2, band interpolation and Boltzmann transport, 6 runs (16 atoms, 9 bands): from 3 s (32 irreducible k-points) to 65 s (3,009 irreducible k-points) on 4 vCPUs (AMD EPYC), summing to 85 s.", "BoltzTraP2, band interpolation and Boltzmann transport (16 atoms, 9 bands, 8,672 irreducible k-points): 5.6 min on 32 vCPUs (AMD EPYC).", "Together these used 9.2 vCPU-hours."]}}